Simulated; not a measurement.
{"formula": "Cu2CdGeSe2S2", "space_group": "Fmm2", "property": "surface energy and band edges", "of": {"face": "(0 0 1)", "terminations": ["half a plane of Cu, with 2 S at 1.10 Å beneath it as cut", "half a plane of Cu, with 2 Se at 1.39 Å beneath it as cut"]}, "method": {"name": "r²SCAN on a slab", "program": "dft"}, "notes": ["The cut leaves half of one plane on each side, and a face that ends in a whole plane can have very different values.", "The cut breaks 6.3 Cu–S (2.29 Å) and 6.3 Cu–Se (2.43 Å) bonds per nm², for the two new faces together.", "The slab's two sides differ, so its energy and stress are their means, and any pair of numbers is in the order of the terminations.", "The slab is bare and stoichiometric. A learned potential (PET-OMat) chose its cut.", "The remaining notes are on the crystal's structure and ground state.", "r²SCAN puts Cu's and Ag's filled d levels too high, so such a compound's gap is typically 0.6 to 1.1 eV too narrow, and can close."], "caution": "Some of these results are doubtful; see the notes after them.", "values": {"mean_surface_energy_J_per_m2": null, "ionisation_energy_eV": null, "electron_affinity_eV": null}, "structure": {"cell": {"a": 7.944, "b": 7.976, "c": 10.792}, "sites": [["Cu", "8b", 0.25, 0.25, 0], ["Cd", "4a", 0, 0, 0.228], ["Ge", "4a", 0, 0, 0.7329], ["Se", "8c", 0, 0.2324, 0.8714], ["S", "8d", 0.2248, 0, 0.6024]], "relaxed_in": "r²SCAN", "starting_structure": "a calculated one from the Open Quantum Materials Database", "slab": {"atoms": 32, "thickness_A": 21.6, "surface_cell": {"a": 5.63, "b": 5.63, "gamma": 90.2}}}, "ground_state": {"method": "r²SCAN", "program": "dft", "energy_above_hull_meV_per_atom": 16, "magnetic_order": "none"}, "notes_on_the_results": {"notes": ["As cut, the slab has an electric field inside, from a polar cut or from charge that passes between its sides, and it wasn't relaxed. Another termination of this face needn't have one. Such a field tilts a slab's levels, and makes its energy depend on its thickness. So its figures are unreliable, and none is given as a value."], "on_the_method": {"known_error": "None applies, since it gives no value."}}, "run_times": {"this_property": ["The learned potential PET-OMat, first guess at the structure, which DFT may not use (8 atoms): 9 s on 4 vCPUs (AMD EPYC).", "The learned potential PET-OMat, screening and relaxations of candidate slabs, 4 runs (at most 128 atoms): from 38 s (1 face) to 4.9 min (13 faces) on 16 vCPUs, summing to 7.2 min.", "r²SCAN single point, 16 runs: from 20 s (48 atoms, 6 k-points, cell with vacuum) to 6.4 min (80 atoms, 54 k-points, cell with vacuum) on 16 vCPUs (AMD EPYC), summing to 21 min.", "r²SCAN single point, 4 runs: from 23 s (8 atoms, 175 k-points) to 33 s (24 atoms, 9 k-points, cell with vacuum) on 4 vCPUs (AMD EPYC), summing to 1.8 min.", "r²SCAN relaxation in a fixed cell, 4 runs (cell with vacuum): from 38 s (24 atoms, 16 k-points, 5 steps) to 5.2 min (80 atoms, 12 k-points, 8 steps) on 16 vCPUs (AMD EPYC), summing to 9.9 min.", "r²SCAN single point with band energies, 2 runs (cell with vacuum): 69 s (40 atoms, 25 k-points, bands at 20 k-points) and 4.1 min (80 atoms, 15 k-points, bands at 17 k-points) on 16 vCPUs (AMD EPYC).", "r²SCAN single point with band energies (8 atoms, 5×5×5 k-mesh, bands at 1 k-point): 7 s on 4 vCPUs (AMD EPYC).", "HSE06 single point with band energies (8 atoms, 5×5×5 k-mesh, bands at 2 k-points): 49 s on 16 vCPUs (AMD EPYC).", "HSE06 single point, 2 runs (cell with vacuum): 56 s (24 atoms, 9 k-points) and 4.4 min (48 atoms, 6 k-points) on 16 vCPUs (AMD EPYC).", "Together these used 13 vCPU-hours.", "These runs were for 5 cuts of its faces together."]}}